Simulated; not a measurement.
{"material": "amorphous SiO₂/largely crystalline HfO₂ with an oxide layer of 50% Li and 50% Sc", "family": "dipole layers between amorphous silica and largely crystalline hafnia", "design": {"dopant": "Sc", "codopant": "Li", "share": 50}, "added_cations_1e14_per_cm2": {"Li": 3.63, "Sc": 3.63}, "method": "Learned potentials made this structure. NEP89 quenched the two films, and PET-MAD relaxed them, and then, with every mass set to 25 u, melted the middle of the stack at 5000 K, held it at 3200 K for 4.5 ps, cooled it to 1400 K in 9 ps and then to 100 K, and relaxed it. r²SCAN at 500 eV (PAW, Γ point, dipole correction) then relaxed it for up to 12 steps, towards 0.12 eV/Å. Atoms tagged 0 stayed where the potentials put them, and those tagged 2 moved as one body. The undoped stacks' and crystalline oxides' values were calculated beforehand in the DFT code, with the same PAW files. A threshold shift is the vacuum step of a blank, which is the same stack with a layer of HfO₂, less this stack's.", "check_against_measurements": "This method missed its check: for six elements, differences between mean shifts were 0.32 V off, where 0.25 was allowed and predicting no change gives 0.44. That supports a large change's direction, and not its size. The other quantities are unchecked. No measured shift was compared for Li. Measured with Sc alone, in other stacks: −0.05 V for a whole film of its oxide, with fixed charge taken out (Adachi et al., ECS Transactions 11(4), 157, 2007).", "limits": "There is no silicon channel, gate metal or fixed charge, and the layer was put at the interface by hand. The potentials have no explicit long-range electrostatics. PET-MAD's energies favour large dipoles more than r²SCAN's do, so it probably exaggerates differences between layers. The slab's free faces can set its gap. The melt's height is fixed by an assumed volume for each oxide, which the added thickness mostly repeats.", "note": "This is one small glass. Its step scatters from glass to glass by 0.6 to 1.2 V, depending on the layer, so only the mean of many is a prediction. A state's shares are as the DFT code divides it among the atoms, and another division would give other shares.", "zero_of_the_shifts": "The blank only adds HfO₂ to HfO₂, which should shift nothing, yet its vacuum step lies 0.26 ± 0.05 V from that of the stack with no layer, for an unknown cause. So the zero of these shifts is unsure by about that much, and those from the blank were mostly more negative than the measured ones.", "threshold_shift_of_all_cells_V": {"mean": -0.654, "standard_error": 0.082, "cells": 128, "mean_from_the_stack_with_no_layer": -0.389}, "r2SCAN": {"vacuum_step_hafnia_less_silica_eV": -1.514, "slab_gap_eV": 3.4, "highest_filled_state_shares": {"O": 0.93, "Si": 0.05, "Hf": 0.0, "Sc": 0.0, "Li": 0.02}, "lowest_empty_state_shares": {"O": 0.44, "Si": 0.0, "Hf": 0.47, "Sc": 0.08, "Li": 0.0}, "threshold_shift_V": -0.131, "largest_force_left_eV_per_angstrom": 0.05, "dopants": {"Li": {"effective_coordination_number": 3.14, "oxygen_bond_angstrom": 1.945, "share_of_its_oxygens_on_Si": 0.54, "share_of_its_oxygens_on_Hf": 0.46}, "Sc": {"effective_coordination_number": 4.62, "oxygen_bond_angstrom": 2.077, "share_of_its_oxygens_on_Si": 0.32, "share_of_its_oxygens_on_Hf": 0.74}}, "Si_O_Si_bridges": 42, "oxygens_on_one_Si": 12, "O_O_bonds": 0}, "structure_from_the_learned_potentials": {"cell_angstrom": [10.5, 10.5, 28.0], "elements": "O Si Si O O Si Si O O Si O O Si O O O O O Si O O O O O O O O O Si O O Si O O O Si Si O O O Si O O O Si O O Si O O Si Si Si O Si O O O O Si O O Si Si Si O Si Si O O O O O O Hf O Hf Hf O O O O Hf Hf O Hf O O O O O O Hf Hf O O Hf Hf O O Hf O O Hf Hf O O O O Hf Hf O O Hf O O Hf O O O O O Hf O O Hf O Hf O Hf O O O O Hf O O O Hf O O O O Hf Sc Sc Li Li O O O Sc O O O Li Sc O O Li", "tags": "0111010000010110100011110101010100000000111101111010001110010101110110011122112221212211122212112211221222211112112111221212121112222212112211211111111111111111", "positions_angstrom": [[0.079, 10.281, 7.609], [10.079, 2.891, 13.618], [7.411, 5.663, 10.602], [1.34, 3.626, 9.789], [1.404, 2.57, 7.406], [7.359, 3.076, 8.992], [5.028, 10.358, 6.974], [2.867, 2.865, 5.295], [10.083, 4.404, 7.629], [9.795, 4.608, 6.018], [2.537, 8.238, 8.378], [8.867, 2.889, 9.322], [1.362, 2.436, 5.784], [9.057, 8.462, 11.403], [4.744, 0.322, 10.972], [9.0, 10.304, 5.45], [7.66, 6.984, 9.674], [5.268, 10.115, 8.553], [1.043, 3.939, 8.205], [8.203, 4.44, 5.666], [8.726, 9.103, 8.872], [6.021, 6.132, 11.392], [1.775, 1.269, 10.685], [0.86, 8.89, 10.134], [4.459, 1.349, 6.67], [0.276, 10.302, 12.281], [0.972, 0.906, 5.394], [4.678, 8.148, 10.146], [0.024, 10.211, 5.972], [2.65, 3.364, 12.156], [4.045, 9.175, 6.441], [5.2, 1.893, 10.718], [6.815, 3.069, 7.45], [0.403, 8.743, 5.451], [2.076, 5.134, 7.81], [9.358, 0.05, 8.662], [3.682, 5.298, 8.032], [0.218, 3.483, 5.257], [10.279, 6.094, 5.568], [7.656, 1.917, 5.331], [4.616, 6.624, 10.721], [0.618, 7.692, 12.635], [8.777, 5.332, 11.419], [3.901, 2.609, 10.021], [0.621, 7.326, 6.191], [4.059, 5.58, 9.594], [5.642, 2.595, 12.125], [5.355, 9.606, 10.079], [6.848, 9.413, 10.637], [2.228, 7.192, 5.98], [0.113, 8.81, 11.64], [4.264, 2.882, 6.141], [7.805, 0.562, 6.195], [8.265, 0.832, 7.74], [0.269, 1.074, 11.292], [6.422, 1.916, 9.703], [6.853, 4.493, 9.651], [6.435, 10.212, 6.191], [4.238, 3.925, 7.399], [3.317, 6.523, 13.447], [4.31, 6.599, 7.279], [0.946, 6.361, 10.149], [3.308, 7.849, 6.989], [2.442, 2.784, 10.671], [1.13, 7.573, 9.122], [9.854, 0.66, 10.04], [7.058, 3.302, 5.879], [8.047, 8.452, 10.158], [3.493, 6.745, 11.864], [5.545, 3.432, 5.262], [0.199, 7.421, 7.775], [10.306, 2.455, 11.997], [1.253, 7.154, 16.021], [4.512, 1.944, 16.984], [4.135, 3.738, 21.217], [0.253, 3.741, 22.692], [5.22, 8.945, 18.618], [8.16, 6.951, 17.006], [5.55, 5.493, 20.734], [3.021, 5.488, 20.929], [2.695, 0.237, 22.74], [3.486, 7.841, 14.336], [6.799, 1.987, 22.318], [0.124, 5.361, 18.586], [8.272, 5.489, 20.93], [6.8, 8.987, 22.318], [1.76, 2.242, 17.61], [9.624, 3.778, 19.06], [6.754, 0.575, 15.349], [7.944, 7.237, 22.741], [5.504, 3.741, 22.689], [5.548, 1.991, 20.732], [2.584, 8.58, 15.956], [1.55, 8.986, 22.319], [9.795, 1.18, 16.553], [4.454, 5.362, 16.904], [1.549, 5.487, 22.32], [4.136, 7.238, 21.219], [7.203, 6.917, 15.359], [2.774, 3.662, 15.337], [1.549, 1.987, 22.318], [0.254, 0.241, 22.691], [2.648, 10.466, 15.253], [9.387, 3.738, 21.218], [9.386, 7.24, 21.218], [0.253, 7.243, 22.694], [0.299, 1.992, 20.734], [6.588, 10.378, 18.245], [8.549, 2.414, 13.84], [1.186, 1.119, 16.125], [5.509, 5.681, 18.589], [3.022, 8.987, 20.93], [1.279, 9.706, 17.294], [3.892, 3.434, 13.726], [7.945, 0.237, 22.74], [4.534, 1.558, 14.126], [8.047, 0.473, 16.971], [7.352, 2.212, 17.759], [2.694, 7.235, 22.742], [3.021, 1.99, 20.928], [4.217, 7.202, 19.114], [8.271, 8.989, 20.929], [6.627, 2.028, 13.888], [2.695, 3.737, 22.743], [9.724, 7.195, 18.982], [9.385, 0.239, 21.216], [4.295, 0.228, 19.161], [5.639, 1.747, 18.649], [9.456, 0.261, 19.068], [4.135, 0.239, 21.217], [5.503, 0.242, 22.69], [0.3, 5.493, 20.735], [8.272, 1.989, 20.928], [5.503, 7.241, 22.693], [10.32, 9.139, 18.488], [0.3, 8.991, 20.734], [4.371, 9.048, 16.786], [6.661, 7.465, 18.343], [6.8, 5.487, 22.319], [5.55, 8.991, 20.735], [1.743, 4.957, 17.578], [7.038, 5.163, 17.382], [7.945, 3.737, 22.742], [3.227, 3.616, 17.299], [5.893, 5.476, 15.453], [0.315, 5.856, 12.085], [8.319, 3.773, 17.614], [9.353, 3.626, 10.795], [1.924, 5.72, 13.632], [0.682, 2.096, 14.459], [8.858, 8.949, 17.083], [0.984, 5.333, 15.443], [9.677, 5.531, 16.792], [5.989, 3.624, 14.714], [4.478, 5.436, 13.886], [1.821, 10.274, 9.126], [4.628, 0.416, 15.718], [10.276, 4.493, 13.769], [4.565, 3.712, 19.0], [0.073, 2.029, 18.842]]}, "structure_after_r2SCAN": {"cell_angstrom": [10.5, 10.5, 28.0], "elements": "O Si Si O O Si Si O O Si O O Si O O O O O Si O O O O O O O O O Si O O Si O O O Si Si O O O Si O O O Si O O Si O O Si Si Si O Si O O O O Si O O Si Si Si O Si Si O O O O O O Hf O Hf Hf O O O O Hf Hf O Hf O O O O O O Hf Hf O O Hf Hf O O Hf O O Hf Hf O O O O Hf Hf O O Hf O O Hf O O O O O Hf O O Hf O Hf O Hf O O O O Hf O O O Hf O O O O Hf Sc Sc Li Li O O O Sc O O O Li Sc O O Li", "tags": "0111010000010110100011110101010100000000111101111010001110010101110110011122112221212211122212112211221222211112112111221212121112222212112211211111111111111111", "positions_angstrom": [[0.079, 10.281, 7.609], [9.727, 2.742, 13.599], [7.335, 5.655, 10.583], [1.265, 3.609, 9.786], [1.404, 2.57, 7.406], [7.303, 3.066, 9.005], [5.028, 10.358, 6.974], [2.867, 2.865, 5.295], [10.083, 4.404, 7.629], [9.795, 4.608, 6.018], [2.537, 8.238, 8.378], [8.81, 2.87, 9.325], [1.362, 2.436, 5.784], [9.044, 8.392, 11.352], [4.687, 0.258, 10.951], [9.0, 10.304, 5.45], [7.601, 6.961, 9.64], [5.268, 10.115, 8.553], [1.043, 3.939, 8.205], [8.203, 4.44, 5.666], [8.725, 9.081, 8.825], [5.967, 6.118, 11.402], [1.628, 1.193, 10.608], [0.859, 8.869, 10.145], [4.459, 1.349, 6.67], [0.225, 10.235, 12.301], [0.972, 0.906, 5.394], [4.61, 8.122, 10.19], [0.024, 10.211, 5.972], [2.455, 3.184, 12.132], [4.045, 9.175, 6.441], [5.085, 1.843, 10.702], [6.815, 3.069, 7.45], [0.403, 8.743, 5.451], [2.076, 5.134, 7.81], [9.358, 0.05, 8.662], [3.682, 5.298, 8.032], [0.218, 3.483, 5.257], [10.279, 6.094, 5.568], [7.656, 1.917, 5.331], [4.55, 6.588, 10.749], [0.574, 7.63, 12.642], [8.698, 5.305, 11.389], [3.78, 2.52, 9.977], [0.621, 7.326, 6.191], [4.031, 5.556, 9.595], [5.388, 2.493, 12.162], [5.327, 9.556, 10.066], [6.83, 9.373, 10.6], [2.228, 7.192, 5.98], [0.092, 8.749, 11.637], [4.264, 2.882, 6.141], [7.805, 0.562, 6.195], [8.265, 0.832, 7.74], [0.16, 0.998, 11.307], [6.343, 1.934, 9.736], [6.781, 4.486, 9.634], [6.435, 10.212, 6.191], [4.238, 3.925, 7.399], [3.087, 6.272, 13.404], [4.31, 6.599, 7.279], [0.893, 6.348, 10.143], [3.308, 7.849, 6.989], [2.32, 2.689, 10.623], [1.12, 7.56, 9.122], [9.695, 0.598, 10.1], [7.058, 3.302, 5.879], [8.035, 8.423, 10.101], [3.398, 6.628, 11.867], [5.545, 3.432, 5.262], [0.199, 7.421, 7.775], [10.158, 2.356, 12.02], [0.875, 6.772, 15.946], [4.027, 1.536, 16.914], [3.597, 3.326, 21.182], [-0.285, 3.329, 22.657], [4.692, 8.547, 18.578], [7.716, 6.571, 17.027], [5.012, 5.081, 20.7], [2.483, 5.076, 20.894], [2.157, -0.175, 22.705], [3.204, 7.541, 14.365], [6.261, 1.575, 22.283], [-0.363, 4.945, 18.535], [7.734, 5.076, 20.895], [6.262, 8.574, 22.283], [1.284, 1.875, 17.548], [9.116, 3.376, 19.016], [6.34, 0.232, 15.313], [7.406, 6.824, 22.706], [4.966, 3.329, 22.655], [5.01, 1.579, 20.697], [2.117, 8.267, 15.875], [1.012, 8.574, 22.284], [9.292, 0.762, 16.488], [4.018, 4.981, 16.879], [1.011, 5.075, 22.285], [3.598, 6.826, 21.184], [6.783, 6.589, 15.374], [2.402, 3.414, 15.284], [1.011, 1.575, 22.283], [-0.284, -0.171, 22.656], [2.163, 10.157, 15.166], [8.849, 3.326, 21.183], [8.848, 6.828, 21.183], [-0.285, 6.83, 22.659], [-0.239, 1.58, 20.699], [6.064, 9.97, 18.22], [8.197, 2.218, 13.708], [0.689, 0.759, 16.093], [5.027, 5.301, 18.568], [2.484, 8.575, 20.895], [0.784, 9.32, 17.239], [3.606, 3.153, 13.732], [7.407, -0.175, 22.705], [4.19, 1.238, 14.022], [7.555, 0.072, 16.981], [6.845, 1.802, 17.769], [2.156, 6.823, 22.707], [2.483, 1.578, 20.894], [3.697, 6.798, 19.081], [7.733, 8.576, 20.895], [6.304, 1.724, 13.889], [2.157, 3.325, 22.708], [9.228, 6.793, 18.948], [8.847, -0.173, 21.182], [3.76, -0.178, 19.13], [5.107, 1.329, 18.611], [8.951, -0.146, 19.027], [3.597, -0.173, 21.182], [4.965, -0.17, 22.655], [-0.238, 5.08, 20.7], [7.734, 1.577, 20.893], [4.965, 6.829, 22.658], [9.843, 8.745, 18.457], [-0.238, 8.579, 20.699], [3.865, 8.731, 16.752], [6.146, 7.082, 18.316], [6.262, 5.075, 22.284], [5.012, 8.579, 20.7], [1.29, 4.555, 17.58], [6.598, 4.792, 17.396], [7.407, 3.325, 22.707], [2.775, 3.24, 17.25], [5.51, 5.13, 15.472], [0.176, 5.812, 12.044], [7.812, 3.354, 17.583], [9.288, 3.595, 10.797], [1.677, 5.476, 13.517], [0.234, 1.967, 14.569], [8.377, 8.562, 17.08], [0.649, 4.96, 15.372], [9.246, 5.17, 16.754], [5.625, 3.253, 14.799], [4.21, 5.144, 13.844], [1.906, 10.196, 9.193], [4.188, 0.052, 15.587], [9.937, 4.337, 13.752], [4.059, 3.304, 18.962], [-0.46, 1.63, 18.808]]}, "run_times": ["melt and quench of 2 cells with the learned potential PET-MAD, 64 runs (160 atoms): 2,253 to 5,041 s each on 4 vCPUs (AMD EPYC, Intel Xeon).", "r²SCAN relaxation, 128 runs (160 atoms): 98 to 742 s each on 16 vCPUs (AMD EPYC, Intel Xeon).", "HSE06 single point, 4 runs (160 atoms): 437 to 565 s each on 16 vCPUs (AMD EPYC)."]}